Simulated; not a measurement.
{"formula": "NiRhPt6", "space_group": "P4/mmm", "property": "magnetic moments under pressure", "method": {"name": "r²SCAN, from cells of slightly less and more volume with the shape and atoms relaxed, at 0 K", "program": "dft", "known_error": "In our tests of r²SCAN on three strongly magnetic metals, the net moment's fall with pressure was within 12% of the measured one in two of them, but three times too small in YFe₂, and in 29 crystals whose d ln m/d ln V was 1 or more, another meta-GGA found no magnetic order in half, and typically differed by a factor of two in the rest."}, "notes": ["The values leave out spin–orbit coupling.", "The remaining notes are on the crystal's structure and ground state.", "The magnetic orders were compared without spin–orbit coupling, which is strong on Rh, and can change which is lowest.", "r²SCAN can give a metal moments that are too large, or that the real one lacks, and can choose the wrong order."], "caution": "Some of these results are doubtful; see the notes after them.", "structure": {"cell": {"a": 3.881, "c": 7.783}, "sites": [["Ni", "1a", 0, 0, 0], ["Rh", "1b", 0, 0, 0.5], ["Pt", "1c", 0.5, 0.5, 0], ["Pt", "1d", 0.5, 0.5, 0.5], ["Pt", "4i", 0, 0.5, 0.2457]], "relaxed_in": "r²SCAN", "starting_structure": "a calculated one from the Alexandria database"}, "values": {"log_moment_slope_with_log_volume": 1.86, "hydrostatic_bulk_modulus_GPa": 254}, "ground_state": {"method": "r²SCAN", "program": "dft", "energy_above_hull_meV_per_atom": 9, "magnetic_order": "ferromagnetic"}, "notes_on_the_results": {"notes": ["With 2% less and more volume (steps of 0.02 in ln V), and the shape and atoms relaxed, in the same magnetic order, the pressure changes by +5.36 and −4.81 GPa, which is a bulk modulus of 254 GPa. Each 1% of volume changes a by 0.34% and c by 0.32%.", "The integral of the spin density's size, which is 0.60 μB per atom, changes by −3.91% when squeezed and by +3.52% when stretched, so d ln m/d ln V is 1.86. The net moment changes by −0.162 and +0.143 μB per formula unit.", "Its elastic constants didn't settle whether the structure is mechanically stable, and these results are for it with its symmetry kept."]}, "run_times": {"this_property": ["r²SCAN relaxation in a fixed cell, 5 runs (8 atoms, 810 k-points, spin-polarised): from 10 s (1 step) to 31 s (3 steps) on 16 vCPUs, summing to 1.8 min."]}}